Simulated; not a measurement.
{"material": "amorphous SiO₂/largely crystalline HfO₂ with an oxide layer of 75% P and 25% Ga", "family": "dipole layers between amorphous silica and largely crystalline hafnia", "design": {"dopant": "P", "codopant": "Ga", "share": 25}, "added_cations_1e14_per_cm2": {"Ga": 1.81, "P": 5.44}, "method": "Learned potentials made this structure. NEP89 quenched the two films, and PET-MAD relaxed them, and then, with every mass set to 25 u, melted the middle of the stack at 5000 K, held it at 3200 K for 4.5 ps, cooled it to 1400 K in 9 ps and then to 100 K, and relaxed it. r²SCAN at 500 eV (PAW, Γ point, dipole correction) then relaxed it for up to 12 steps, towards 0.12 eV/Å. Atoms tagged 0 stayed where the potentials put them, and those tagged 2 moved as one body. The undoped stacks' and crystalline oxides' values were calculated beforehand in the DFT code, with the same PAW files. A threshold shift is the vacuum step of a blank, which is the same stack with a layer of HfO₂, less this stack's. In trials with P alone, no chain of bonds joined the silica to the hafnia in 3 of 16 cells. The shift of such a cell is that of two separate faces with the oxide between them, and not of a bonded gate stack.", "check_against_measurements": "This method missed its check: for six elements, differences between mean shifts were 0.32 V off, where 0.25 was allowed and predicting no change gives 0.44. That supports a large change's direction, and not its size. The other quantities are unchecked. No measured shift was compared for Ga. No measured shift was compared for P.", "limits": "There is no silicon channel, gate metal or fixed charge, and the layer was put at the interface by hand. The potentials have no explicit long-range electrostatics. PET-MAD's energies favour large dipoles more than r²SCAN's do, so it probably exaggerates differences between layers. The slab's free faces can set its gap. The melt's height is fixed by an assumed volume for each oxide, which the added thickness mostly repeats.", "note": "This is one small glass. Its step scatters from glass to glass by 0.6 to 1.2 V, depending on the layer, so only the mean of many is a prediction. A state's shares are as the DFT code divides it among the atoms, and another division would give other shares.", "zero_of_the_shifts": "The blank only adds HfO₂ to HfO₂, which should shift nothing, yet its vacuum step lies 0.26 ± 0.05 V from that of the stack with no layer, for an unknown cause. So the zero of these shifts is unsure by about that much, and those from the blank were mostly more negative than the measured ones.", "threshold_shift_of_all_cells_V": {"mean": -0.287, "standard_error": 0.1, "cells": 124, "mean_from_the_stack_with_no_layer": -0.021}, "r2SCAN": {"vacuum_step_hafnia_less_silica_eV": -3.46, "slab_gap_eV": 2.298, "highest_filled_state_shares": {"O": 0.95, "Si": 0.04, "Hf": 0.0, "Ga": 0.01, "P": 0.0}, "lowest_empty_state_shares": {"O": 0.45, "Si": 0.0, "Hf": 0.55, "Ga": 0.0, "P": 0.0}, "threshold_shift_V": 1.635, "largest_force_left_eV_per_angstrom": 0.111, "dopants": {"Ga": {"effective_coordination_number": 3.45, "oxygen_bond_angstrom": 1.843, "share_of_its_oxygens_on_Si": 0.71, "share_of_its_oxygens_on_Hf": 0.14}, "P": {"effective_coordination_number": 3.95, "oxygen_bond_angstrom": 1.533, "share_of_its_oxygens_on_Si": 0.21, "share_of_its_oxygens_on_Hf": 0.71}}, "Si_O_Si_bridges": 40, "oxygens_on_one_Si": 16, "O_O_bonds": 0}, "structure_from_the_learned_potentials": {"cell_angstrom": [10.5, 10.5, 30.0], "elements": "O Si O O O O O O Si Si O O O Si O O O Si O O Si O O O Si Si O Si Si Si Si O O O O O O Si Si O Si O Si O O O O O Si Si O O O Si O O O Si O O Si O Si O O Si Si O O O O O Hf O O O Hf O O O O O O O O O Hf O Hf O O O O O O O Hf O O O O O Hf O Hf O O O Hf O Hf Hf Hf O O O Hf O Hf Hf O O O Hf Hf O Hf O Hf O O Hf O O O Hf O Hf Hf Hf O Hf O O Ga P O P O P O P O O O O O O O O O O O P P O O Ga O O", "tags": "11000011000111110101000110110001100010001001010111000100100101010110100021211122221122221212212211122111121222221212111121122122212211111212211111111111111111111111111111", "positions_angstrom": [[1.356, 4.94, 10.944], [0.763, 1.217, 9.344], [7.84, 9.416, 5.725], [8.157, 5.403, 7.515], [1.144, 0.239, 5.972], [3.814, 4.537, 5.713], [6.569, 8.792, 10.173], [6.63, 0.903, 9.818], [5.002, 1.686, 6.248], [2.759, 5.348, 6.675], [5.724, 2.92, 5.502], [5.781, 2.681, 12.708], [4.286, 10.093, 9.862], [6.815, 2.317, 13.895], [10.078, 3.692, 12.383], [2.94, 7.896, 14.251], [7.448, 3.324, 9.023], [0.042, 3.97, 10.882], [1.737, 1.59, 8.094], [3.684, 1.405, 11.689], [8.158, 5.497, 5.887], [0.932, 2.723, 5.774], [3.029, 6.828, 6.094], [9.432, 4.736, 9.937], [7.93, 8.36, 10.952], [9.995, 9.21, 8.778], [9.381, 8.464, 10.14], [2.737, 5.322, 11.682], [6.322, 9.556, 6.291], [4.019, 7.942, 6.709], [8.679, 4.283, 8.565], [5.658, 5.694, 9.884], [7.411, 9.571, 14.254], [1.177, 5.092, 6.574], [6.14, 9.698, 7.909], [0.122, 8.522, 5.729], [10.4, 1.93, 15.011], [4.744, 5.787, 8.571], [5.435, 4.437, 5.956], [9.903, 0.354, 8.827], [5.897, 3.104, 17.978], [5.652, 0.36, 5.631], [0.051, 3.935, 6.352], [3.573, 6.541, 11.072], [9.838, 3.474, 7.747], [5.118, 2.968, 10.138], [8.956, 8.503, 7.765], [1.699, 0.267, 10.299], [3.169, 0.055, 10.962], [6.2, 2.326, 9.146], [4.578, 7.365, 8.146], [5.369, 8.294, 5.878], [9.338, 4.465, 5.398], [3.214, 9.452, 13.769], [8.583, 6.984, 5.487], [2.973, 9.179, 6.619], [0.364, 2.525, 10.182], [1.333, 9.26, 6.576], [5.412, 1.902, 7.793], [3.694, 5.89, 15.451], [9.041, 8.372, 6.143], [4.682, 9.795, 14.238], [1.845, 1.586, 6.474], [7.313, 7.084, 11.722], [5.596, 4.886, 7.518], [4.572, 2.746, 11.632], [5.86, 10.021, 9.441], [3.397, 1.702, 6.065], [3.025, 9.473, 12.157], [3.217, 5.222, 8.258], [0.969, 8.95, 8.132], [6.674, 5.241, 5.258], [6.509, 7.826, 24.316], [2.977, 3.689, 17.744], [10.465, 6.087, 24.69], [2.021, 4.449, 20.278], [6.006, 10.101, 15.665], [9.162, 0.876, 18.857], [2.407, 9.583, 24.737], [5.212, 9.575, 24.686], [2.726, 4.328, 22.913], [0.006, 4.339, 22.726], [3.855, 2.525, 21.054], [7.412, 6.084, 17.438], [2.408, 6.078, 24.731], [7.982, 0.829, 22.925], [6.508, 0.826, 24.313], [7.654, 9.58, 24.742], [10.359, 4.101, 20.441], [0.012, 0.83, 22.729], [8.883, 9.328, 21.059], [10.458, 2.59, 24.68], [2.731, 0.828, 22.922], [3.124, 6.126, 18.744], [5.262, 7.82, 22.728], [7.984, 7.833, 22.932], [6.925, 8.413, 20.766], [0.909, 2.279, 19.77], [10.234, 5.059, 18.716], [5.255, 4.325, 22.72], [2.402, 2.582, 24.732], [0.609, 10.395, 17.476], [5.266, 1.065, 20.496], [1.058, 9.81, 20.688], [0.398, 0.079, 15.355], [0.014, 7.844, 22.737], [4.036, 5.81, 21.047], [7.978, 4.334, 22.92], [3.846, 6.077, 23.203], [7.649, 2.58, 24.731], [9.096, 6.083, 23.216], [1.258, 4.332, 24.309], [2.863, 2.497, 19.291], [5.261, 0.822, 22.725], [3.318, 0.415, 19.496], [5.211, 6.071, 24.682], [8.616, 6.048, 19.087], [5.116, 9.307, 20.505], [0.236, 8.065, 20.665], [3.856, 9.183, 18.702], [5.207, 2.578, 24.678], [9.359, 2.496, 21.193], [0.284, 8.461, 16.13], [1.264, 7.833, 24.32], [1.258, 0.832, 24.314], [4.909, 1.991, 18.617], [3.847, 9.579, 23.208], [7.654, 6.076, 24.74], [9.091, 2.583, 23.206], [6.921, 6.485, 20.69], [10.464, 9.591, 24.7], [3.842, 2.579, 23.202], [6.504, 2.516, 20.967], [6.156, 1.499, 15.078], [5.508, 3.818, 16.61], [4.165, 5.166, 17.244], [7.365, 8.112, 18.768], [6.504, 4.327, 24.308], [10.272, 0.811, 20.501], [9.1, 9.583, 23.22], [2.732, 7.831, 22.924], [6.298, 4.445, 20.834], [7.377, 2.401, 18.059], [9.607, 6.265, 21.002], [9.475, 2.909, 13.844], [2.774, 5.796, 20.165], [3.626, 3.99, 11.923], [8.356, 10.226, 13.312], [8.058, 1.276, 13.195], [6.638, 7.416, 17.519], [5.554, 4.406, 18.98], [3.567, 6.499, 14.051], [2.107, 8.491, 17.993], [7.641, 0.152, 17.008], [6.741, 8.201, 16.259], [7.822, 3.505, 14.275], [5.166, 7.171, 17.922], [4.923, 6.52, 13.345], [1.838, 6.903, 20.651], [2.464, 5.71, 13.294], [9.796, 10.028, 13.752], [8.193, 9.689, 11.902], [4.713, 9.907, 17.215], [0.667, 8.842, 17.546], [7.754, 0.884, 18.308], [6.868, 0.27, 19.419], [10.241, 8.152, 18.63], [5.478, 6.61, 11.454], [8.17, 4.377, 19.995], [2.114, 10.352, 14.531]]}, "structure_after_r2SCAN": {"cell_angstrom": [10.5, 10.5, 30.0], "elements": "O Si O O O O O O Si Si O O O Si O O O Si O O Si O O O Si Si O Si Si Si Si O O O O O O Si Si O Si O Si O O O O O Si Si O O O Si O O O Si O O Si O Si O O Si Si O O O O O Hf O O O Hf O O O O O O O O O Hf O Hf O O O O O O O Hf O O O O O Hf O Hf O O O Hf O Hf Hf Hf O O O Hf O Hf Hf O O O Hf Hf O Hf O Hf O O Hf O O O Hf O Hf Hf Hf O Hf O O Ga P O P O P O P O O O O O O O O O O O P P O O Ga O O", "tags": "11000011000111110101000110110001100010001001010111000100100101010110100021211122221122221212212211122111121222221212111121122122212211111212211111111111111111111111111111", "positions_angstrom": [[1.387, 5.045, 10.843], [0.741, 1.248, 9.331], [7.84, 9.416, 5.725], [8.157, 5.403, 7.515], [1.144, 0.239, 5.972], [3.814, 4.537, 5.713], [6.502, 8.859, 10.224], [6.594, 0.949, 9.834], [5.002, 1.686, 6.248], [2.759, 5.348, 6.675], [5.724, 2.92, 5.502], [5.774, 2.82, 12.581], [4.248, 10.191, 9.81], [6.82, 2.536, 13.759], [10.198, 3.83, 12.352], [2.88, 8.113, 14.233], [7.448, 3.324, 9.023], [0.09, 4.052, 10.82], [1.737, 1.59, 8.094], [3.63, 1.547, 11.629], [8.158, 5.497, 5.887], [0.932, 2.723, 5.774], [3.029, 6.828, 6.094], [9.43, 4.778, 9.92], [7.895, 8.444, 10.968], [9.995, 9.21, 8.778], [9.339, 8.533, 10.16], [2.74, 5.473, 11.607], [6.322, 9.556, 6.291], [4.019, 7.942, 6.709], [8.679, 4.283, 8.565], [5.651, 5.715, 9.894], [7.477, 9.865, 14.321], [1.177, 5.092, 6.574], [6.14, 9.698, 7.909], [0.122, 8.522, 5.729], [10.364, 2.168, 14.99], [4.744, 5.787, 8.571], [5.435, 4.437, 5.956], [9.903, 0.354, 8.827], [5.875, 3.499, 17.965], [5.652, 0.36, 5.631], [0.051, 3.935, 6.352], [3.578, 6.688, 11.002], [9.838, 3.474, 7.747], [5.055, 3.052, 10.047], [8.956, 8.503, 7.765], [1.663, 0.314, 10.31], [3.155, 0.169, 10.918], [6.178, 2.362, 9.133], [4.578, 7.365, 8.146], [5.369, 8.294, 5.878], [9.338, 4.465, 5.398], [3.22, 9.65, 13.737], [8.583, 6.984, 5.487], [2.973, 9.179, 6.619], [0.372, 2.582, 10.156], [1.333, 9.26, 6.576], [5.412, 1.902, 7.793], [3.604, 6.114, 15.395], [9.041, 8.372, 6.143], [4.68, 9.98, 14.254], [1.845, 1.586, 6.474], [7.306, 7.161, 11.737], [5.596, 4.886, 7.518], [4.527, 2.884, 11.548], [5.826, 10.076, 9.423], [3.397, 1.702, 6.065], [3.08, 9.605, 12.135], [3.217, 5.222, 8.258], [0.969, 8.95, 8.132], [6.674, 5.241, 5.258], [6.479, 8.247, 24.305], [2.932, 4.042, 17.73], [10.435, 6.509, 24.679], [1.98, 4.86, 20.288], [5.995, 10.429, 15.627], [9.148, 1.288, 18.83], [2.377, 10.005, 24.726], [5.182, 9.996, 24.675], [2.696, 4.75, 22.902], [-0.024, 4.76, 22.715], [3.823, 2.937, 21.047], [7.302, 6.443, 17.495], [2.378, 6.499, 24.72], [7.952, 1.25, 22.914], [6.478, 1.248, 24.302], [7.624, 10.001, 24.732], [10.336, 4.504, 20.419], [-0.018, 1.252, 22.718], [8.849, 9.741, 21.057], [10.428, 3.012, 24.669], [2.701, 1.25, 22.911], [3.071, 6.49, 18.715], [5.232, 8.242, 22.717], [7.954, 8.255, 22.921], [6.888, 8.8, 20.781], [0.874, 2.679, 19.769], [10.218, 5.457, 18.695], [5.225, 4.746, 22.709], [2.372, 3.004, 24.721], [0.557, 10.734, 17.397], [5.247, 1.458, 20.476], [1.014, 10.226, 20.686], [0.41, 0.335, 15.252], [-0.016, 8.266, 22.726], [3.989, 6.233, 21.034], [7.948, 4.756, 22.909], [3.816, 6.499, 23.192], [7.619, 3.001, 24.72], [9.066, 6.505, 23.205], [1.228, 4.753, 24.299], [2.83, 2.863, 19.284], [5.231, 1.243, 22.714], [3.304, 0.805, 19.492], [5.181, 6.492, 24.671], [8.606, 6.438, 19.056], [5.09, 9.708, 20.504], [0.206, 8.48, 20.64], [3.834, 9.554, 18.678], [5.177, 3.0, 24.668], [9.33, 2.909, 21.19], [0.277, 8.736, 16.112], [1.234, 8.255, 24.309], [1.228, 1.254, 24.303], [4.893, 2.396, 18.628], [3.817, 10.0, 23.197], [7.624, 6.498, 24.73], [9.061, 3.005, 23.195], [6.868, 6.882, 20.741], [10.434, 10.013, 24.69], [3.812, 3.0, 23.191], [6.473, 2.914, 20.985], [6.151, 1.794, 14.995], [5.472, 4.19, 16.594], [4.098, 5.508, 17.203], [7.339, 8.491, 18.796], [6.474, 4.749, 24.297], [10.224, 1.224, 20.493], [9.07, 10.005, 23.209], [2.702, 8.252, 22.914], [6.28, 4.834, 20.818], [7.35, 2.792, 18.037], [9.572, 6.694, 20.984], [9.479, 3.147, 13.791], [2.734, 6.204, 20.145], [3.629, 4.151, 11.903], [8.36, 10.435, 13.265], [8.057, 1.476, 13.094], [6.575, 7.801, 17.564], [5.536, 4.797, 18.971], [3.507, 6.721, 13.98], [2.074, 8.875, 17.993], [7.604, 0.52, 17.013], [6.71, 8.542, 16.29], [7.809, 3.743, 14.122], [5.102, 7.606, 17.98], [4.869, 6.757, 13.309], [1.811, 7.323, 20.628], [2.424, 5.925, 13.208], [9.822, 10.274, 13.657], [8.127, 9.791, 11.919], [4.716, 10.296, 17.226], [0.637, 9.191, 17.507], [7.733, 1.279, 18.289], [6.857, 0.686, 19.423], [10.208, 8.524, 18.614], [5.476, 6.734, 11.392], [8.156, 4.788, 19.997], [2.137, 10.609, 14.46]]}, "run_times": ["melt and quench of 2 cells with the learned potential PET-MAD, 64 runs (170 atoms): 2,056 to 5,456 s each on 4 vCPUs (AMD EPYC, Intel Xeon).", "r²SCAN relaxation, 127 runs (170 atoms): 117 to 1,226 s each on 16 vCPUs (AMD EPYC, Intel Xeon).", "HSE06 single point, 4 runs (170 atoms): 515 to 1,251 s each on 16 vCPUs (AMD EPYC, Intel Xeon)."]}